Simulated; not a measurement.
{"series": "Ions by the loss of OH from HfFₙ(OH)2, in the gas", "what_changes": "the number of F ligands, n", "about": "These values are gathered from the members' own records, and the series may have further members that aren't given here. A pair of members is compared in the methods that have both. The methods disagree on it if two put it in opposite orders, each by more than any stated margin, and it's otherwise too close to tell if one is within that margin. Signs are counted likewise. A percentage is null where the mean size is within the margin. Agreement between methods doesn't show that they're right.", "quantities": [{"quantity": "the threshold at 0 K of dissociative attachment, with the electron on what is lost, in eV", "methods_and_checks": ["A threshold is the least energy that an electron has to bring for the parts at rest, with no barrier or resonance calculated, and a negative one means that the step gives out energy. Single points in PySCF, in a triple-zeta basis with diffuse functions (quadruple zeta for CCSD(T)), on ωB97X-D3(BJ) structures, with a shared spin–orbit shift and, unless the value is vertical, zero-point energy. A member may never have been made. Each ion has the lowest form that any start reached. Other isomers weren't searched for, and may lie lower. Thresholds of attachment aren't checked against measurements."], "members": [{"member": "e⁻ + Hf(OH)2 → Hf(OH) + OH⁻", "ωB97M-V": 3.9, "PBE0-D3(BJ)": 3.88, "r²SCAN-D4": 3.75, "B2GP-PLYP-D3(BJ)": 3.94, "CCSD(T)": 3.89}, {"member": "e⁻ + HfF(OH)2 → HfF(OH) + OH⁻", "ωB97M-V": 3.65, "PBE0-D3(BJ)": 3.9, "r²SCAN-D4": 4.05, "B2GP-PLYP-D3(BJ)": 3.75, "CCSD(T)": 3.58}, {"member": "e⁻ + HfF2(OH)2 → HfF2(OH) + OH⁻", "ωB97M-V": 4.06, "PBE0-D3(BJ)": 3.99, "r²SCAN-D4": 3.99, "B2GP-PLYP-D3(BJ)": 4.02, "CCSD(T)": 3.99}], "agreement": {"margin": 0.05, "all methods": {"on_each_member's_sign": {"agree": 3, "disagree": 0}, "on_each_pair's_order": {"agree": 1, "disagree": 2}}, "PBE0-D3(BJ) against ωB97M-V": {"on_each_member's_sign": {"agree": 3, "disagree": 0}, "on_each_pair's_order": {"agree": 2, "disagree": 0, "too_close_to_tell": 1}, "mean_difference": 0.0533, "mean_absolute_difference_as_percent_of_the_mean_size": 2.9, "mean_absolute_difference_in_changes_between_members_as_percent_of_their_mean_size": 78.0}, "r²SCAN-D4 against ωB97M-V": {"on_each_member's_sign": {"agree": 3, "disagree": 0}, "on_each_pair's_order": {"agree": 1, "disagree": 2}, "mean_difference": 0.06, "mean_absolute_difference_as_percent_of_the_mean_size": 5.3, "mean_absolute_difference_in_changes_between_members_as_percent_of_their_mean_size": 134.1}, "B2GP-PLYP-D3(BJ) against ωB97M-V": {"on_each_member's_sign": {"agree": 3, "disagree": 0}, "on_each_pair's_order": {"agree": 3, "disagree": 0}, "mean_difference": 0.0333, "mean_absolute_difference_as_percent_of_the_mean_size": 1.6, "mean_absolute_difference_in_changes_between_members_as_percent_of_their_mean_size": 34.1}, "CCSD(T) against ωB97M-V": {"on_each_member's_sign": {"agree": 3, "disagree": 0}, "on_each_pair's_order": {"agree": 3, "disagree": 0}, "mean_difference": -0.05, "mean_absolute_difference_as_percent_of_the_mean_size": 1.3, "mean_absolute_difference_in_changes_between_members_as_percent_of_their_mean_size": 14.6}}}, {"quantity": "the threshold at 0 K of dissociative ionisation, in eV", "methods_and_checks": ["A threshold is the least energy that an electron has to bring for the parts at rest, with no barrier or resonance calculated, and a negative one means that the step gives out energy. Single points in PySCF, in a triple-zeta basis with diffuse functions (quadruple zeta for CCSD(T)), on ωB97X-D3(BJ) structures, with a shared spin–orbit shift and, unless the value is vertical, zero-point energy. A member may never have been made. Each ion has the lowest form that any start reached. Other isomers weren't searched for, and may lie lower. The check that follows covers only the members that are marked as within it. On 16 measured thresholds of dissociative ionisation (of halomethanes, three hydrides and three carbonyls), ωB97M-V is off by a mean of 0.25 eV (2.1%), which passes the limit of 3% that was set beforehand, as do its trends."], "members": [{"member": "e⁻ + Hf(OH)2 → Hf(OH)⁺ + OH + 2 e⁻", "note": "In ωB97M-V, Hf(OH)⁺ is a mixture of spins (⟨S²⟩ is 0.22, against 0.00 for a pure singlet), and no energy is corrected for that.", "ωB97M-V": 12.03, "PBE0-D3(BJ)": 11.88, "r²SCAN-D4": 11.74, "B2GP-PLYP-D3(BJ)": 12.12, "CCSD(T)": 12.17}, {"member": "e⁻ + HfF2(OH)2 → HfF2(OH)⁺ + OH + 2 e⁻", "ωB97M-V": 13.17, "PBE0-D3(BJ)": 13.02, "r²SCAN-D4": 13.07, "B2GP-PLYP-D3(BJ)": 13.21, "CCSD(T)": 13.22}], "agreement": {"margin": 0.05, "all methods": {"on_each_member's_sign": {"agree": 2, "disagree": 0}, "on_each_pair's_order": {"agree": 1, "disagree": 0}}, "PBE0-D3(BJ) against ωB97M-V": {"on_each_member's_sign": {"agree": 2, "disagree": 0}, "on_each_pair's_order": {"agree": 1, "disagree": 0}, "mean_difference": -0.15, "mean_absolute_difference_as_percent_of_the_mean_size": 1.2, "mean_absolute_difference_in_changes_between_members_as_percent_of_their_mean_size": 0.0}, "r²SCAN-D4 against ωB97M-V": {"on_each_member's_sign": {"agree": 2, "disagree": 0}, "on_each_pair's_order": {"agree": 1, "disagree": 0}, "mean_difference": -0.195, "mean_absolute_difference_as_percent_of_the_mean_size": 1.5, "mean_absolute_difference_in_changes_between_members_as_percent_of_their_mean_size": 16.7}, "B2GP-PLYP-D3(BJ) against ωB97M-V": {"on_each_member's_sign": {"agree": 2, "disagree": 0}, "on_each_pair's_order": {"agree": 1, "disagree": 0}, "mean_difference": 0.065, "mean_absolute_difference_as_percent_of_the_mean_size": 0.5, "mean_absolute_difference_in_changes_between_members_as_percent_of_their_mean_size": 4.4}, "CCSD(T) against ωB97M-V": {"on_each_member's_sign": {"agree": 2, "disagree": 0}, "on_each_pair's_order": {"agree": 1, "disagree": 0}, "mean_difference": 0.095, "mean_absolute_difference_as_percent_of_the_mean_size": 0.8, "mean_absolute_difference_in_changes_between_members_as_percent_of_their_mean_size": 7.9}}}, {"quantity": "the threshold at 0 K of dissociative attachment, with the electron on what remains, in eV", "methods_and_checks": ["A threshold is the least energy that an electron has to bring for the parts at rest, with no barrier or resonance calculated, and a negative one means that the step gives out energy. Single points in PySCF, in a triple-zeta basis with diffuse functions (quadruple zeta for CCSD(T)), on ωB97X-D3(BJ) structures, with a shared spin–orbit shift and, unless the value is vertical, zero-point energy. A member may never have been made. Each ion has the lowest form that any start reached. Other isomers weren't searched for, and may lie lower. Thresholds of attachment aren't checked against measurements."], "members": [{"member": "e⁻ + Hf(OH)2 → Hf(OH)⁻ + OH", "note": "In ωB97M-V, Hf(OH)⁻ slid away from the electronic state that it started in.", "ωB97M-V": 5.77, "PBE0-D3(BJ)": 5.37, "r²SCAN-D4": 5.17, "B2GP-PLYP-D3(BJ)": 5.8, "CCSD(T)": 5.72}, {"member": "e⁻ + HfF2(OH)2 → HfF2(OH)⁻ + OH", "ωB97M-V": 4.82, "PBE0-D3(BJ)": 4.7, "r²SCAN-D4": 4.83, "B2GP-PLYP-D3(BJ)": 4.81, "CCSD(T)": 4.73}], "agreement": {"margin": 0.05, "all methods": {"on_each_member's_sign": {"agree": 2, "disagree": 0}, "on_each_pair's_order": {"agree": 1, "disagree": 0}}, "PBE0-D3(BJ) against ωB97M-V": {"on_each_member's_sign": {"agree": 2, "disagree": 0}, "on_each_pair's_order": {"agree": 1, "disagree": 0}, "mean_difference": -0.26, "mean_absolute_difference_as_percent_of_the_mean_size": 4.9, "mean_absolute_difference_in_changes_between_members_as_percent_of_their_mean_size": 29.5}, "r²SCAN-D4 against ωB97M-V": {"on_each_member's_sign": {"agree": 2, "disagree": 0}, "on_each_pair's_order": {"agree": 1, "disagree": 0}, "mean_difference": -0.295, "mean_absolute_difference_as_percent_of_the_mean_size": 5.8, "mean_absolute_difference_in_changes_between_members_as_percent_of_their_mean_size": 64.2}, "B2GP-PLYP-D3(BJ) against ωB97M-V": {"on_each_member's_sign": {"agree": 2, "disagree": 0}, "on_each_pair's_order": {"agree": 1, "disagree": 0}, "mean_difference": 0.01, "mean_absolute_difference_as_percent_of_the_mean_size": 0.4, "mean_absolute_difference_in_changes_between_members_as_percent_of_their_mean_size": 4.2}, "CCSD(T) against ωB97M-V": {"on_each_member's_sign": {"agree": 2, "disagree": 0}, "on_each_pair's_order": {"agree": 1, "disagree": 0}, "mean_difference": -0.07, "mean_absolute_difference_as_percent_of_the_mean_size": 1.3, "mean_absolute_difference_in_changes_between_members_as_percent_of_their_mean_size": 4.2}}}]}